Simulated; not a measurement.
{"formula": "Dy2Co12P7", "space_group": "P-6", "property": "relaxed structure and formation energy", "method": {"name": "r²SCAN", "program": "our DFT code", "known_error": "On magnetic metals in our tests, it missed measured formation enthalpies by 0.08 eV per atom and volumes by 2% on average. Its competing phases and elements may have used any of our builds. Put on one zero, their energies agreed within 0.13 meV per atom in nine of ten, but about one magnetic run in fifty ended in another state."}, "notes": ["A learned potential took the relaxation's first steps, and DFT finished it. No distortion of lower symmetry was looked for, except any that an order of spins or orbitals brings, so the crystal may be unstable against one.", "The hull is built from a list of measured and predicted phases of these elements, in the same method. Most of those were relaxed by a learned potential and then loosely by DFT, which in a few left the potential's cell as it was.", "The states at the Fermi level are averaged over about 0.1 eV.", "A label such as Dy1 counts that element's sites, in the structure's order.", "Our list of phases has no other structure of this formula, so none was compared.", "Dy is calculated as trivalent, with its 4f electrons held in the core, so their moment and levels are left out. Its PAW file is pslibrary's, regenerated with an added f projector that was set by agreement with VASP.", "Holding 4f in the core leaves false steps in formation energy from one lanthanide to the next. The energy above the hull mostly cancels these steps. r²SCAN puts the magnetic metals Cr, Fe and Co too low in energy beside many of their compounds, so one that has been made can seem unstable, most of all where that element is among its competing phases. In our tests, the formation energies of CoSb, Co₂P, Zr₂Co, HfCo₂, FeGe, FeSi and Cr₃Si lay about 0.1 to 0.2 eV per atom above measured ones, but those of Pt's alloys with Cr or Fe (CrPt₃, FePt, FePt₃ and Fe₃Pt) lay about as far below. A frozen 4f shell overstates the lanthanides' contraction.", "r²SCAN can give a metal moments that are too large, or that the real one lacks, and can choose the wrong order."], "values": {"formation_energy_eV_per_atom": -0.739, "energy_above_hull_meV_per_atom": 0, "band_gap_eV": 0.0, "states_at_fermi_level_per_eV_per_atom": 0.32, "unenhanced_sommerfeld_coefficient_mJ_per_K2_per_mol_of_atoms": 0.75, "density_g_per_cm3": 8.34, "volume_Å3_per_atom": 11.84, "magnetic_order_without_4f_moments": "ferromagnetic", "kind_of_order_is_decided_in_this_method": true, "net_moment_without_4f_moments_μB_per_formula_unit": 9.13, "dimensions_of_bonding": 3, "is_polar": false, "nearest_neighbours_Å": {"Co–P": 2.11, "Dy–P": 2.81}, "neighbours": {"Dy1": "6 P at 2.83 Å, 12 Co (6 at 2.96, 3 at 3.03 and 3 at 3.16 Å) and 2 Dy at 3.63 Å [DyP₆ trigonal prism; 3 more P at 3.65 Å]", "Dy2": "6 P at 2.81 Å, 9 Co (6 at 2.92 and 3 at 3.06 Å) and 2 Dy at 3.63 Å [DyP₆ trigonal prism; 3 more P at 3.69 Å]", "Co1 and Co3": "4 P at 2.22 to 2.29 Å, 5 Co at 2.44 to 2.76 Å and 3 Dy at 2.92 to 3.16 Å [CoP₄ tetrahedron, angles 105 to 113°]", "Co2": "4 P (1 at 2.11, 1 at 2.17 and 2 at 2.28 Å), 7 Co at 2.44 to 2.65 Å and 1 Dy at 3.03 Å [CoP₄ tetrahedron, angles 100 to 114°]", "Co4": "5 P (1 at 2.26, 2 at 2.45 and 2 at 2.56 Å) and 9 Co at 2.61 to 2.84 Å", "P1": "9 Co (3 at 2.11 and 6 at 2.45 Å)", "P2": "7 Co (5 at 2.17 to 2.24 and 2 at 2.56 Å) and 2 Dy at 2.81 Å", "P3": "7 Co at 2.23 to 2.29 Å and 2 Dy at 2.83 Å"}, "lowest_mixture_of_other_formulas": [{"formula": "DyCo5P3", "space_group": "Pnma", "share_of_atoms": 0.857, "formation_energy_eV_per_atom": -0.785, "structure_is_from": "the Materials Project"}, {"formula": "Co2P", "space_group": "Fm-3m", "share_of_atoms": 0.143, "formation_energy_eV_per_atom": -0.455, "structure_is_by_analogy": true}], "energy_above_that_mixture_meV_per_atom": -1}, "structure": {"cell": {"a": 8.896, "c": 3.629}, "sites": [["Dy", "1a", 0, 0, 0], ["Dy", "1d", "1/3", "2/3", 0.5], ["Co", "3j", 0.0947, 0.3931, 0], ["Co", "3j", 0.393, 0.2142, 0], ["Co", "3k", 0.0501, 0.7654, 0.5], ["Co", "3k", 0.5471, 0.1209, 0.5], ["P", "1e", "2/3", "1/3", 0], ["P", "3j", 0.078, 0.6344, 0], ["P", "3k", 0.2628, 0.042, 0.5]], "relaxed_in": "r²SCAN", "before_relaxation": {"source": "a calculated one from the Materials Project", "space_group": "P-6", "cell": {"a": 9.028, "c": 3.602}, "sites": [["Dy", "1a", 0, 0, 0], ["Dy", "1d", "1/3", "2/3", 0.5], ["Co", "3j", 0.1, 0.3933, 0], ["Co", "3j", 0.394, 0.2146, 0], ["Co", "3k", 0.0501, 0.769, 0.5], ["Co", "3k", 0.5358, 0.1006, 0.5], ["P", "1e", "2/3", "1/3", 0], ["P", "3j", 0.0736, 0.628, 0], ["P", "3k", 0.2647, 0.0428, 0.5]]}}, "notes_on_the_results": {"notes": ["Through its 6 P, each Dy shares faces with 2 Dy, edges with 12 Co, and corners with 18 Co. Through their 4 P, Co1 and Co3 each share edges with 3 Dy and 5 Co, and corners with 2 Dy and 14 Co (Co–P–Co 105 to 146°). Through its 4 P, Co2 shares edges with 1 Dy and 7 Co, and corners with 4 Dy and 12 Co (Co–P–Co 105 to 146°). Through its 5 P, Co4 shares edges with 1 Dy and 11 Co, and corners with 4 Dy and 12 Co (Co–P–Co 110 to 141°).", "The formation energy is relative to hcp Dy (taken without spin, though weak 5d moments would lower that metal by about 20 meV per atom in r²SCAN with 4f frozen), ferromagnetic fcc Co (lower in r²SCAN than its usual form) and black P (measured enthalpies usually start from red P or else from white P, which lies higher).", "The Co₂P in the mixture lies 50 meV per atom below a measured form, which is in space group Pnma (COD 9009202)."]}, "run_times": {"relaxation_and_ground_state": ["The learned potential PET-OMat, first guess at the structure, which DFT may not use (21 atoms): 6 s on 4 vCPUs (AMD EPYC).", "Our DFT code, r²SCAN single point (21 atoms, 63 k-points, spin-polarised): 44 s on 4 vCPUs (AMD EPYC).", "Our DFT code, r²SCAN single point, 19 runs: from 10 s (21 atoms, 275 k-points, light settings) to 5.2 min (42 atoms, 252 k-points, spin-polarised) on 16 vCPUs (AMD EPYC), summing to 28 min.", "Our DFT code, r²SCAN relaxation, 4 runs (spin-polarised): from 1.9 min (21 atoms, 275 k-points, 10 steps) to 4.0 min (42 atoms, 84 k-points, 6 steps) on 16 vCPUs (AMD EPYC), summing to 12 min.", "Our DFT code, r²SCAN single point, 3 runs (21 atoms, 275 k-points, spin-polarised, light settings): 1.9 to 5.7 min each on 16 vCPUs (AMD EPYC), summing to 13 min.", "Our DFT code, r²SCAN single point with band energies (21 atoms, 504 k-points, bands at 132 k-points, spin-polarised): 1.7 min on 16 vCPUs (AMD EPYC).", "Together these used 15 vCPU-hours."]}}